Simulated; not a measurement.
{"formula": "Pd6GaSe2", "space_group": "I4mm", "property": "relaxed structure and formation energy", "method": {"name": "r²SCAN", "program": "dft", "known_error": "On compounds other than oxides and halides in our tests, it missed measured formation enthalpies by 0.06 eV per atom and volumes by 1.6% on average. Its competing phases and elements may have used any of our builds. Put on one zero, their energies agreed within 0.13 meV per atom in nine of ten, but about one magnetic run in fifty ended in another state."}, "notes": ["A learned potential took the relaxation's first steps, and DFT finished it. No distortion of lower symmetry was looked for, except any that an order of spins or orbitals brings, so the crystal may be unstable against one.", "The hull is built from a list of measured and predicted phases of these elements, in the same method. Most of those were relaxed by a learned potential and then loosely by DFT, which in a few left the potential's cell as it was.", "In our tests the cohesive energies of 22 transition metals missed by 0.4 eV per atom on average, and a compound carries its elements' errors in proportion.", "The states at the Fermi level are averaged over about 0.1 eV.", "A label such as Pd1 counts that element's sites, in the structure's order.", "Our list of phases has no other structure of this formula, so none was compared."], "structure": {"cell": {"a": 3.934, "c": 19.822}, "sites": [["Pd", "2a", 0, 0, 0], ["Pd", "2a", 0, 0, 0.2945], ["Pd", "4b", 0, 0.5, 0.0959], ["Pd", "4b", 0, 0.5, 0.4038], ["Ga", "2a", 0, 0, 0.4978], ["Se", "2a", 0, 0, 0.1723], ["Se", "2a", 0, 0, 0.8176]], "relaxed_in": "r²SCAN", "before_relaxation": {"source": "a calculated one, made by putting other elements into a structure from the Materials Project or the Crystallography Open Database and relaxing it with the learned potential PET-OMat", "space_group": "I4mm", "cell": {"a": 3.953, "c": 20.175}, "sites": [["Pd", "2a", 0, 0, 0], ["Pd", "2a", 0, 0, 0.2939], ["Pd", "4b", 0, 0.5, 0.0969], ["Pd", "4b", 0, 0.5, 0.4033], ["Ga", "2a", 0, 0, 0.4988], ["Se", "2a", 0, 0, 0.1728], ["Se", "2a", 0, 0, 0.8192]]}}, "values": {"formation_energy_eV_per_atom": -0.372, "energy_above_hull_meV_per_atom": 35, "cohesive_energy_eV_per_atom": 3.98, "band_gap_eV": 0.0, "states_at_fermi_level_per_eV_per_atom": 0.44, "unenhanced_sommerfeld_coefficient_mJ_per_K2_per_mol_of_atoms": 1.03, "density_g_per_cm3": 9.38, "volume_Å3_per_atom": 17.05, "magnetic_order": "none", "dimensions_of_bonding": 3, "is_polar": true, "nearest_neighbours_Å": {"Pd–Se": 2.42, "Pd–Ga": 2.71, "Pd–Pd": 2.74}, "neighbours": {"Pd1": "8 Pd at 2.74 Å and 4 Ga at 2.78 Å [cuboctahedron]", "Pd2": "5 Se (1 at 2.42 and 4 at 2.82 Å) and 4 Pd at 2.93 Å", "Pd3": "2 Se at 2.48 Å (105° apart), 6 Pd (2 at 2.74 and 4 at 2.78 Å) and 2 Ga at 2.77 Å", "Pd4": "2 Se at 2.61 Å, 2 Ga at 2.71 Å and 8 Pd (2 at 2.74, 4 at 2.78 and 2 at 2.93 Å)", "Ga": "12 Pd (4 at 2.71, 4 at 2.77 and 4 at 2.78 Å) [cuboctahedron]", "Se1": "5 Pd (1 at 2.42 and 4 at 2.48 Å)", "Se2": "8 Pd (4 at 2.61 and 4 at 2.82 Å)"}, "shortest_distances_of_other_pairs_Å": {"Ga–Ga": 3.93}, "lowest_mixture_of_other_formulas": [{"formula": "Pd7Se4", "space_group": "P2_12_12", "share_of_atoms": 0.562, "formation_energy_eV_per_atom": -0.302, "structure_is_from": "the Materials Project"}, {"formula": "Pd13Ga5", "space_group": "C2/m", "share_of_atoms": 0.4, "formation_energy_eV_per_atom": -0.558, "structure_is_from": "the Materials Project"}, {"formula": "Pd17Se15", "space_group": "Pm-3m", "share_of_atoms": 0.038, "formation_energy_eV_per_atom": -0.375, "structure_is_from": "the Materials Project"}], "energy_above_that_mixture_meV_per_atom": 35}, "notes_on_the_results": {"notes": ["Through its 5 Se, Pd2 shares edges with 8 Pd, and corners with 16 Pd (Pd–Se–Pd 128 to 161°). Through its 2 Se, Pd3 shares corners with 8 Pd (Pd–Se–Pd 68 to 128°). Through its 2 Se, Pd4 shares edges with 2 Pd, and corners with 10 Pd (Pd–Se–Pd 65 to 129°). That count leaves out Ga.", "The formation energy is relative to fcc Pd (ferromagnetic in r²SCAN, unlike the real metal; the moments lower that metal by about 10 meV per Pd atom), α-Ga and trigonal Se.", "No lower state came from starting with parallel spins."]}, "run_times": {"relaxation_and_ground_state": ["The learned potential PET-MAD, first guess at the structure, which DFT may not use (9 atoms): 14 s on 4 vCPUs (Intel Xeon).", "r²SCAN single point, 5 runs (9 atoms): from 12 s (243 k-points, light settings) to 27 s (675 k-points) on 4 vCPUs (AMD EPYC), summing to 99 s.", "r²SCAN relaxation (9 atoms, 256 k-points, 5 steps): 28 s on 4 vCPUs (AMD EPYC).", "r²SCAN single point with band energies (9 atoms, 288 k-points, bands at 157 k-points): 9 s on 16 vCPUs (AMD EPYC).", "Together these used 12 vCPU-minutes."]}}